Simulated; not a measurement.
{"formula": "C10H12ClN3O3S", "space_group": "Cc", "property": "relaxed structure and formation energy", "method": {"name": "r²SCAN+rVV10", "program": "dft", "known_error": "On molecular and organic crystals with hydrogen in our tests, none with a Hubbard U, it put 14 formation energies 0.1 eV per atom below their measured enthalpies, and made volumes 5% too small, on average. Its competing phases and elements may have used any of our builds. Put on one zero, their energies agreed within 0.13 meV per atom in nine of ten, but about one magnetic run in fifty ended in another state."}, "notes": ["The hull is built from a list of measured and predicted phases of these elements, in the same method. Most of those were relaxed by a learned potential and then loosely by DFT, which in a few left the potential's cell as it was.", "The formation energy leaves out zero-point energy, which matters with so much hydrogen, and in our tests those of compounds rich in N–H bonds lay 0.06 to 0.19 eV per atom below their measured enthalpies.", "The cohesive energy is relative to free atoms, and not to free molecules.", "An organic compound can lie far above the hull and still keep, since its bonds change only over high barriers.", "The groups are judged by their atoms' distances, and leave out bonds to metals.", "A label such as C1 counts that element's sites, in the structure's order.", "The formation energy is relative to graphite, H₂ molecules, O₂ molecules, N₂ molecules, orthorhombic S₈ and Cl₂ molecules.", "Our list of phases has no other structure of this formula, so none was compared.", "In a crystal of molecules, the gap in r²SCAN+rVV10 was typically 35 to 45% narrower than by G₀W₀ in our tests."], "values": {"formation_energy_eV_per_atom": -0.239, "energy_above_hull_meV_per_atom": 281, "cohesive_energy_eV_per_atom": 4.65, "band_gap_eV": 3.96, "gap_is_direct": true, "least_direct_gap_eV": 3.96, "density_g_per_cm3": 1.57, "volume_Å3_per_atom": 10.2, "magnetic_order": "none", "covalent_groups_of_non_metals_per_formula_unit": {"C10H12N3O3S": 1}, "dimensions_of_bonding": 0, "is_polar": true, "nearest_neighbours_Å": {"H–N": 1.04, "C–H": 1.08, "C–N": 1.32, "C–O": 1.35, "C–C": 1.36, "O–S": 1.44, "H–Cl": 2.04}, "neighbours": {"C1, C2, C3, C7 and C10": "1 H at 1.08 Å and 2 C at 1.36 to 1.41 Å (C–C–C 104 to 119°)", "C4": "2 C at 1.39 Å (122° apart) and 1 S at 1.76 Å", "C5": "3 H at 1.09 Å and 1 C at 1.47 Å", "C6": "1 O at 1.35 Å and 2 C at 1.36 and 1.47 Å", "C8": "2 N at 1.32 and 1.39 Å and 1 C at 1.41 Å", "C9": "2 C at 1.39 Å and 1 N at 1.45 Å", "H1, H3 and H4": "1 N at 1.04 to 1.05 Å, facing 1 Cl at 2.04 to 2.18 Å (N–H···Cl 166 to 173°)", "H2, H5, H6, H7, H9, H10, H11 and H12": "1 C at 1.08 to 1.09 Å", "H8": "1 N at 1.06 Å, facing 1 N at 1.73 Å (N–H···N 165°)", "O1 and O3": "1 S at 1.44 Å", "O2": "1 C at 1.35 Å and 1 N at 1.40 Å (C–O–N 109°)", "N1": "3 H (1 at 1.04, 1 at 1.05 and 1 at 1.06 Å) and 1 C at 1.45 Å", "N2": "1 C at 1.32 Å and 1 O at 1.40 Å (C–N–O 105°)", "N3": "1 H at 1.04 Å, 1 C at 1.39 Å and 1 S at 1.65 Å (C–N–S 124°)", "S": "2 O at 1.44 Å (121° apart), 1 N at 1.65 Å and 1 C at 1.76 Å", "Cl": "2 H at 2.04 and 2.05 Å (105° apart)"}, "lowest_mixture_of_other_formulas": [{"formula": "(NH4)2SO4", "space_group": "Pna2_1", "share_of_atoms": 0.375, "formation_energy_eV_per_atom": -0.92, "structure_is_from": "the Materials Project"}, {"formula": "C", "share_of_atoms": 0.333}, {"formula": "NH4Cl", "space_group": "P-43m", "share_of_atoms": 0.2, "formation_energy_eV_per_atom": -0.706, "structure_is_from": "the Materials Project"}, {"formula": "(NH4)2S", "space_group": "Fm-3m", "share_of_atoms": 0.092, "formation_energy_eV_per_atom": -0.377, "structure_is_from": "OQMD"}], "energy_above_that_mixture_meV_per_atom": 281}, "structure": {"cell": {"a": 8.343, "b": 15.532, "c": 10.253, "beta": 112.9}, "sites": [["C", "4a", 0, 0.004, 0], ["C", "4a", 0.0149, 0.1409, 0.3436], ["C", "4a", 0.1366, 0.0539, 0.5567], ["C", "4a", 0.1424, 0.1258, 0.4774], ["C", "4a", 0.2958, 0.2053, 0.9272], ["C", "4a", 0.3288, 0.2151, 0.0784], ["C", "4a", 0.3698, 0.1583, 0.1879], ["C", "4a", 0.3827, 0.21, 0.3048], ["C", "4a", 0.3729, 0.4887, 0.8662], ["C", "4a", 0.3781, 0.4167, 0.7876], ["H", "4a", -0.0211, 0.3814, 0.9577], ["H", "4a", 0.02, 0.1979, 0.2845], ["H", "4a", 0.1524, 0.4668, 0.2039], ["H", "4a", 0.1508, 0.4533, 0.3668], ["H", "4a", 0.2118, 0.1499, 0.8832], ["H", "4a", 0.2372, 0.044, 0.6611], ["H", "4a", 0.2351, 0.2631, 0.8685], ["H", "4a", 0.2742, 0.3875, 0.3084], ["H", "4a", 0.2763, 0.4055, 0.6842], ["H", "4a", 0.4176, 0.1932, 0.9144], ["H", "4a", 0.3887, 0.0899, 0.1853], ["H", "4a", 0.4924, 0.4393, 0.559], ["O", "4a", 0.2557, 0.2848, 0.5176], ["O", "4a", 0.3189, 0.295, 0.1256], ["O", "4a", 0.432, 0.1696, 0.6809], ["N", "4a", 0.2294, 0.4512, 0.308], ["N", "4a", 0.3546, 0.292, 0.2703], ["N", "4a", 0.4327, 0.1815, 0.4433], ["S", "4a", 0.3196, 0.1979, 0.5418], ["Cl", "4a", 0.0143, 0.489, 0.4866]], "relaxed_in": "r²SCAN+rVV10", "before_relaxation": {"source": "a measured one from the Crystallography Open Database", "space_group": "Cc", "cell": {"a": 8.677, "b": 15.615, "c": 10.435, "beta": 111.29}, "sites": [["C", "4a", 0, 0.0039, 0], ["C", "4a", 0.0118, 0.1422, 0.3534], ["C", "4a", 0.1283, 0.0529, 0.5524], ["C", "4a", 0.1347, 0.126, 0.4786], ["C", "4a", 0.2851, 0.1934, 0.9449], ["C", "4a", 0.3194, 0.2056, 0.0924], ["C", "4a", 0.3661, 0.1543, 0.2025], ["C", "4a", 0.3718, 0.2069, 0.3134], ["C", "4a", 0.3767, 0.4868, 0.8754], ["C", "4a", 0.3805, 0.4144, 0.8013], ["H", "4a", 0.0116, 0.3425, 0.9888], ["H", "4a", 0.0169, 0.1909, 0.3038], ["H", "4a", 0.172, 0.4658, 0.2235], ["H", "4a", 0.1771, 0.4582, 0.3721], ["H", "4a", 0.2029, 0.1496, 0.9096], ["H", "4a", 0.211, 0.0424, 0.6373], ["H", "4a", 0.2452, 0.2461, 0.8969], ["H", "4a", 0.2755, 0.3996, 0.3167], ["H", "4a", 0.2961, 0.4036, 0.7175], ["H", "4a", 0.3849, 0.1766, 0.9319], ["H", "4a", 0.3899, 0.0961, 0.2051], ["H", "4a", 0.4963, 0.4465, 0.5481], ["O", "4a", 0.2411, 0.2838, 0.5176], ["O", "4a", 0.2998, 0.2861, 0.1319], ["O", "4a", 0.4039, 0.1709, 0.6785], ["N", "4a", 0.2356, 0.4538, 0.3209], ["N", "4a", 0.3355, 0.2868, 0.2754], ["N", "4a", 0.4176, 0.1824, 0.4506], ["S", "4a", 0.3036, 0.198, 0.543], ["Cl", "4a", 0.0401, 0.4952, 0.509]]}}, "measured": ["Measured at 293 K: a = 8.677 Å, b = 15.615 Å, c = 10.435 Å and β = 111.29° (Acta Crystallographica E, 2007; COD 2215806). The relaxed volume is 7.1% smaller. In the measured cell, the relaxed fractional coordinates put every atom but H within 0.29 Å of its measured place, and every H within 0.70 Å. A measured place of H is often rough, above all where it was found with X-rays, which hardly see H and put it too near the atom that it is bonded to."], "notes_on_the_results": {"notes": ["DFT reaches this structure both by itself and after a learned potential has taken the relaxation's first steps. No distortion of lower symmetry was looked for, except any that an order of spins or orbitals brings, so the crystal may be unstable against one.", "Its volume ends 7% smaller than in the measured structure from which it began. The calculation leaves out thermal and zero-point expansion.", "The strongest bonds, judged by their lengths, form separate C₁₀H₁₂O₃N₃S groups and single Cl atoms, and the shortest contact between those is H–N at 1.73 Å. That joins two of one kind of part, and not parts of different kinds. Between atoms other than H it is N–N at 2.77 Å.", "No moments survive from a start with parallel spins.", "The band gap is direct, at the zone-boundary point k = (0, 1, 0). Here k is in the reciprocal axes of the conventional cell."]}, "run_times": {"relaxation_and_ground_state": ["The learned potential PET-MAD, first guess at the structure, which DFT may not use (60 atoms): 49 s on 4 vCPUs (AMD EPYC).", "r²SCAN+rVV10 single point, 2 runs (60 atoms, 20 k-points, spin-polarised): 26 to 49 s each on 16 vCPUs (Intel Xeon).", "r²SCAN+rVV10 relaxation, 4 runs (60 atoms): from 30 s (18 k-points, 7 steps) to 62 s (20 k-points, 14 steps) on 16 vCPUs (Intel Xeon), summing to 3.0 min.", "r²SCAN+rVV10 single point with band energies, 3 runs (60 atoms, 3×3×3 k-mesh): from 26 s (bands at 19 k-points) to 56 s (bands at 58 k-points) on 16 vCPUs (Intel Xeon), summing to 2.2 min.", "Together these used 1.8 vCPU-hours."]}}